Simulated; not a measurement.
{"formula": "Bi2MgO6", "space_group": "P4_2/mnm", "property": "point defect", "of": {"defect": "N on O's site", "site": ["O", "4f", 0.3035, 0.3035, 0]}, "method": {"name": "r²SCAN supercell at one k-point, searched from several starting structures in PBEsol, corrected for its size, and set against HSE06's band edges", "program": "VASP 6.6.1, with our DFT code for the band edges and the permittivity, and pydefect 0.10.1 for the correction", "known_error": "Twenty-four acceptors' levels were 0.26 eV from measured ones on average, and mostly too deep; formation energies were 0.5 eV off for Schottky and Frenkel pairs, nearly all in halides, and a like calculation of neutral oxygen vacancies was 0.8 eV off."}, "notes": ["The values leave out spin–orbit coupling.", "The remaining notes are on the crystal's structure and ground state.", "The ground state's two gaps alone don't show whether spin–orbit coupling has inverted the bands."], "caution": "Some of these results are doubtful; see the notes after them.", "values": {"host_band_gap_eV": 1.04, "stable_charges": [1, 0], "transition_levels": [{"charges": "+1/0", "above_valence_band_eV": 1.02, "below_conduction_band_eV": 0.01, "kind": "shallow donor"}], "formation_energy_with_fermi_level_at_valence_band_top_eV": {"+1": 4.32, "0": 5.35}, "formation_energy_with_fermi_level_in_mid_gap_eV": 4.84, "growth_for_these_energies": {"chemical_potentials_from_elements_at_0_K_eV": {"N": -1.42, "O": 0.0}, "in_equilibrium_with": ["the phases into which the crystal would decompose, in its place", "solid BiO₂ from the Materials Project", "solid Bi₂Mg₄O₉ from Alexandria", "solid Bi₅O₇(NO₃) from the Materials Project"]}}, "structure": {"cell": {"a": 4.843, "c": 9.762}, "sites": [["Bi", "4e", 0, 0, 0.333], ["Mg", "2a", 0, 0, 0], ["O", "4f", 0.3035, 0.3035, 0], ["O", "8j", 0.3075, 0.3075, 0.3344]], "relaxed_in": "r²SCAN", "starting_structure": "a calculated one from the Materials Project"}, "ground_state": {"method": "r²SCAN", "program": "our DFT code", "energy_above_hull_meV_per_atom": 14, "magnetic_order": "none"}, "notes_on_the_results": {"notes": ["Charges from +1 to −1 were calculated, in a supercell of 72 atoms whose images lie 9.7 Å apart. There, at one mean-value k-point, away from Γ, VASP relaxed nine defect structures with PBEsol, and then, with r²SCAN, the best at each charge that the defect held. A relaxation stops, often at its first step in the second functional, once it is predicted to gain under 4 meV more in the first or 8 meV in the second, and that gain is counted. One that runs out of steps may have up to 50 meV left. The size correction (after Kumagai and Oba) uses a static permittivity of 12.0 to 16.0 by axis, from our DFT code's perturbation theory with r²SCAN. That functional gives this crystal a direct gap of only 0.10 eV, so the permittivity is a rough one, from a coarse k-mesh that avoids the points of high symmetry. Of two sites it is on the one that is lowest at a charge of −1, by 0.12 eV in PBEsol. Its other charges were started only there, and on another site its levels may differ.", "Aligned by the mean electrostatic potential, HSE06's valence-band top lies 0.90 eV below r²SCAN's, and its conduction-band bottom 0.11 eV above r²SCAN's, whose gap is 0.03 eV with the supercell's settings. Since its bands meet or nearly do, r²SCAN's edges needn't be the same states as HSE06's, so whatever rests on them is rough. Unless it is said below, a deep level stays put while those edges move, so its depth changes by that edge's shift.", "The level (+1/0) is shallow: no deeper state of its electron was found by a search that began in PBEsol, and a hydrogen-like model with a calculated band mass of 0.18 free-electron masses binds it by roughly 0.012 eV.", "At a charge of +1, it has 1 O at 1.15 Å, where O had 1 Mg at 2.08 Å and 2 Bi at 2.11 Å (of which 2 Bi are now 2.48 Å away and 1 Mg is now 4.51 Å away), and lies 2.3 Å off the site, and one O atom has moved 1.0 Å off its site.", "By these energies the crystal can't form from O₂ at 1000 K and 1 bar (−1.10 eV for O), so, of the growths that its competing phases allow, the one that needs the least of that gas is taken, whether or not it is the best. These energies put the crystal 11 meV per atom above its competing phases of other formulas, which is within the functional's error, so it is taken as level with them, which narrows the chemical potentials' range or fixes them.", "With the Fermi level at the valence-band top, the formation energy is 7.76 eV at a charge of −1. By these runs that charge is never stable, and in a larger cell the defect may not keep it.", "At a charge of +1 it has moved so far that it is really an interstitial beside a vacancy. With so narrow a gap in r²SCAN the bands are far from parabolic, so the band mass is rough, and so is a shallow level's depth. Only the nearest neighbours are listed, so longer bonds may be left out.", "The remaining notes are on the crystal's structure and ground state.", "In r²SCAN, a gap as narrow as this crystal's is often half the real one, or less."]}, "run_times": {"this_property": ["Our DFT code, HSE06 single point (18 atoms, 64 k-points): 32 s on 16 vCPUs (AMD EPYC).", "Our DFT code, r²SCAN single point with band energies (18 atoms, 72 k-points, bands at 4 k-points): 19 s on 4 vCPUs (Intel Xeon).", "Our DFT code, r²SCAN DFPT permittivity and Born charges with their ground state (18 atoms, 75 k-points): 2.5 min on 16 vCPUs (AMD EPYC).", "Our DFT code, r²SCAN DFPT Γ-point phonons with their ground state (18 atoms, 75 k-points): 15 min on 16 vCPUs (AMD EPYC).", "pydefect, finite-size charge corrections, 8 runs: 2 to 3 s each on 4 vCPUs, summing to 21 s.", "Its runs, timed or not, include those on the perfect crystal, and any on an element, but not those behind its hull of competing phases."]}}